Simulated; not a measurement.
{"formula": "K2InSb", "space_group": "Pbcm", "property": "orbital make-up of the electronic states", "method": {"name": "r²SCAN+rVV10, with Löwdin's projections of the states", "program": "our DFT code", "known_error": "In our tests on 61 crystals, our DFT code and VASP agreed within 0.05 eV on a centre and 1 point on a share nine times in ten, but another choice of orbitals often changes a share by 10 to 60% of itself, and typically moves a centre by 0.1 eV, or by 0.3 for an early metal's d and 0.7 for a metal's p."}, "notes": ["Our DFT code projects the states on free atoms' orbitals, made orthogonal by Löwdin's method, and our own script averages over energy, so counts and shares are approximate.", "A shell's centre is the mean energy of the middle 80% of its filled states, over all its element's atoms, and its marks are the means around their 10% and 90% points. Its count includes its share of the bonds, so a formally empty shell has one too.", "Energies are from the Fermi level, and states are counted down to −17 eV. A shell may have gaps between its marks, so its centre is a mean and needn't be a level. Weight in a distant band can pull a mark far out, and the centre too.", "Densities of states are of both spins, and are converged to about 5%, except beside narrow peaks and in dips. Those at the Fermi level are averaged over about 0.1 eV, so beside a steep edge they take in its tail.", "The empty d shell of K isn't projected on, though those of Ca, Sr and Ba are. So the other atoms' figures take in part of that weight, and can read up to about a fifth higher than they would beside one of those three.", "The rest of the states lies in shells that aren't named, such as most elements' outer s, or in no orbital, as between the atoms. Most metals' empty p shells aren't projected on, so their neighbours' counts and shares take in part of that weight.", "These states are calculated without spin–orbit coupling, which would split In 5p and Sb 5p."], "caution": "The crystal's structure or ground state is in some doubt; see the notes after the results.", "values": {"filled_shells": {"K 3p": {"electrons_per_atom": 6.0, "centre_eV": -14.89, "lower_mark_eV": -15.0, "upper_mark_eV": -14.8}, "In 5s": {"electrons_per_atom": 1.2, "centre_eV": -5.18, "lower_mark_eV": -8.8, "upper_mark_eV": -2.2}, "In 5p": {"electrons_per_atom": 2.1, "centre_eV": null, "lower_mark_eV": null, "upper_mark_eV": -0.4}, "Sb 5s": {"electrons_per_atom": 1.7, "centre_eV": -8.37, "lower_mark_eV": -9.2, "upper_mark_eV": -5.1}, "Sb 5p": {"electrons_per_atom": 4.2, "centre_eV": -1.34, "lower_mark_eV": -3.6, "upper_mark_eV": -0.4}}, "states_at_the_fermi_level_per_eV_per_atom": 0.063, "mean_states_per_eV_per_atom_in_ranges_from_the_fermi_level": {"−1.5 to 0 eV": 0.66, "−0.3 to 0 eV": 0.19, "0 to 0.3 eV": 0.12, "0 to 1.5 eV": 0.15}, "shares_at_the_fermi_level_percent": {"Sb 5p": 45, "In 5p": 29, "In 5s": 19, "the rest": 7}, "states_at_the_fermi_level_per_eV_per_atom_of_its_element": {"In 5s": 0.048, "In 5p": 0.074, "Sb 5s": 0.001, "Sb 5p": 0.11}}, "structure": {"cell": {"a": 6.93, "b": 13.585, "c": 5.913}, "sites": [["K", "4d", 0.081, 0.1613, 0.25], ["K", "4d", 0.3271, 0.477, 0.25], ["In", "4c", 0.5794, 0.25, 0], ["Sb", "4d", 0.1799, 0.8946, 0.25]], "relaxed_in": "r²SCAN+rVV10", "starting_structure": "a calculated one, made by putting other elements into a structure from the Materials Project or the Crystallography Open Database and relaxing it with the learned potential PET-OMat"}, "ground_state": {"method": "r²SCAN+rVV10", "program": "our DFT code", "energy_above_hull_meV_per_atom": 6, "magnetic_order": "none"}, "notes_on_the_results": {"notes": ["Part of In 5p lies far down, among the s bands, which pull its lower mark down to −7.9 eV, and can pull its centre too, which comes out at −2.39 eV, so neither is given as a value.", "Within 1.5 eV of the Fermi level the density of states, per eV and atom and averaged over about 0.1 eV, is highest (0.91) at −0.40 eV. It stays above half of that from −1.43 to −0.28 eV. Within 1.5 eV of the Fermi level it is lowest (0.063) at the Fermi level.", "The remaining notes are on the crystal's structure and ground state.", "The ground state's bands, in r²SCAN+rVV10, touch or overlap only slightly, and that functional can close a real gap.", "Spin–orbit coupling takes the ground state's density of states at the Fermi level from 0.06 to 0.08 per eV per atom."]}, "run_times": {"this_property": ["Our DFT code, r²SCAN+rVV10 single point with density of states (16 atoms, 90 k-points, 550-point k-mesh for the density of states): 1.8 min on 16 vCPUs (Intel Xeon)."]}}